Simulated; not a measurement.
{"material": "amorphous Al₅₄Y₂₄Si₁₇B₅ oxide", "nominal_atomic_percent": {"Al": 20.89, "B": 1.93, "O": 61.32, "Si": 6.58, "Y": 9.28}, "how_its_cells_were_made": "The learned potential PET-MAD-S 1.6 cooled 6 melts of about 100 atoms (starting temperature 3600 to 4200 K) at 98 to 120 K/ps, with its pressure corrected to DFT's, to 45% of their starting temperature, and then to 300 K in a few ps. VASP, in r²SCAN+rVV10 without spin, then relaxed each glass's atoms and volume at 0 K. Springs kept the hot anions from pairing. So fast a quench leaves more disorder than a real glass has, and the composition may really crystallise or unmix.", "cell": "Number 4 of 6. One cell's values scatter about the glass's.", "atoms_in_the_cell": {"Al": 20, "B": 2, "O": 60, "Si": 6, "Y": 10}, "structure": {"method": "A learned potential's quench, last relaxed in r²SCAN+rVV10 by our DFT code.", "cubic_cell_side_angstrom": 10.495, "positions_angstrom": {"Al": [[2.75, 4.34, 4.05], [9.41, 6.47, 7.36], [0.39, 4.23, 2.75], [7.07, 7.97, 1.36], [3.96, 0.15, 7.43], [7.36, 1.73, 4.6], [9.68, 3.27, 6.26], [1.64, 8.51, 9.67], [1.29, 7.13, 3.68], [5.02, 2.27, 2.86], [8.92, 10.1, 9.94], [7.09, 4.25, 6.58], [4.28, 4.68, 10.36], [4.52, 10.4, 4.6], [5.35, 4.99, 4.27], [1.27, 8.41, 6.45], [6.26, 0.8, 0.61], [8.07, 1.72, 8.38], [8.49, 7.11, 9.76], [3.34, 6.9, 8.18]], "B": [[7.64, 10.08, 3.01], [6.05, 0.66, 6.7]], "O": [[3.24, 0.18, 5.81], [9.41, 0.28, 8.41], [8.0, 5.73, 6.51], [7.88, 8.77, 10.46], [5.52, 4.42, 5.94], [6.71, 2.69, 3.29], [5.98, 4.47, 0.29], [3.43, 5.47, 1.17], [7.45, 0.88, 6.94], [7.43, 8.26, 5.63], [9.38, 4.94, 3.38], [2.16, 8.52, 7.98], [9.8, 6.02, 9.03], [10.44, 4.85, 6.4], [4.3, 7.29, 6.59], [2.61, 3.97, 5.81], [7.09, 6.11, 9.09], [4.23, 5.41, 8.72], [3.64, 3.15, 9.79], [2.02, 6.79, 9.92], [9.35, 0.38, 1.01], [10.24, 7.56, 6.29], [5.35, 8.1, 1.11], [9.44, 2.82, 7.99], [0.33, 2.11, 5.76], [1.43, 5.44, 3.74], [8.06, 3.08, 5.61], [3.88, 0.99, 3.37], [7.95, 8.74, 2.76], [0.03, 8.96, 10.16], [5.09, 1.98, 1.16], [0.63, 10.05, 6.19], [4.33, 3.76, 3.49], [5.11, 1.58, 7.33], [2.78, 0.76, 8.54], [1.63, 7.44, 1.95], [1.69, 3.07, 3.31], [7.51, 1.05, 9.89], [0.9, 0.49, 2.36], [8.15, 6.59, 1.05], [8.29, 0.28, 4.03], [2.25, 7.91, 4.98], [8.39, 4.0, 10.33], [5.53, 9.83, 7.13], [6.86, 3.57, 8.25], [4.66, 8.7, 4.31], [1.56, 3.61, 8.06], [5.93, 0.82, 5.19], [6.72, 5.69, 3.5], [9.92, 2.86, 1.89], [3.94, 6.08, 4.29], [0.85, 5.04, 1.12], [10.28, 7.94, 3.73], [2.02, 6.14, 7.2], [5.07, 10.35, 10.22], [2.9, 9.26, 0.2], [4.56, 8.0, 9.06], [0.87, 1.83, 10.47], [8.5, 7.99, 8.11], [6.73, 0.14, 2.18]], "Si": [[2.02, 6.19, 0.95], [1.52, 4.69, 6.82], [4.5, 8.83, 10.45], [0.02, 1.46, 1.34], [3.88, 7.51, 5.05], [7.07, 4.57, 9.59]], "Y": [[0.02, 4.06, 9.77], [7.8, 4.36, 2.05], [3.19, 1.25, 0.16], [10.25, 8.99, 1.89], [1.7, 1.13, 4.36], [8.45, 6.8, 4.37], [6.35, 7.68, 7.44], [0.8, 1.23, 7.79], [4.06, 3.47, 7.64], [8.93, 9.56, 6.42]]}}, "density": {"method": "The volume that VASP's r²SCAN+rVV10 gave after the learned potential's quench.", "known_error": "It was 4% from the measured density (root mean square) in 45 oxide glasses and dense films.", "g_per_cm3": 3.7}, "thermal_conductivity": {"method": "Calculated by the harmonic theory of Allen and Feldman, in r²SCAN+rVV10 without spin, by our plane-wave PAW DFT code. That relaxed the cell's atoms again at its volume, to 0.003 eV/Å, and found its force constants by perturbation theory, at 500 eV and Γ. They were interpolated to 4×4×4 wavevectors, with the long-ranged forces of the Born charges. A mode's diffusivity sums its couplings to the others by the heat flux, and we gave that sum's delta function a Gaussian's standard deviation of 1.4 meV, which is four spacings of the lower half of the modes. The modes have Bose–Einstein statistics, and the structure is frozen at every temperature. Anharmonicity, the long free paths of sound waves, any electrons' heat and a film's interfaces are left out.", "known_error": "It usually reads low, and it failed its check on films. For about 55 bulk oxide glasses at room temperature, it gave a median 0.8 of the measured value, and 0.65 to 1.1 for eight in ten. About a quarter of those were measured as diffusivities, which we multiplied by our own heat capacities. For 19 oxide and nitride films the median was 0.8 too, but that range was 0.5 to 1.6, and it predicted the changes between one laboratory's films no better than assuming none. In–Zn and In–Ga–Zn oxides read 0.45 to 0.75, and no oxide of Hf or Zr could be checked. Other temperatures are nearly unchecked, and the cold values can be much lower still, as Si₃N₄'s was at 100 K.", "at_300_k_w_per_m_k": 1.01, "along_x_y_and_z_at_300_k_w_per_m_k": [1.08, 1.02, 0.939], "by_temperature_w_per_m_k": {"100 K": 0.463, "150 K": 0.671, "200 K": 0.823, "250 K": 0.933, "300 K": 1.01, "400 K": 1.12, "500 K": 1.18, "600 K": 1.21}}, "dielectric_response": {"method": "Perturbation theory in r²SCAN+rVV10 by our DFT code, on a shifted 2×2×2 mesh, with the ions' part from the harmonic modes at Γ. One soft mode can dominate that part in a cell.", "known_error": "These weren't themselves checked against measurements. In 356 oxide cells both constants were a median 2% above those of a method in VASP, whose static constant erred by about 25% against measured oxides. That one was 1.6 to 1.8 times too high for five of nine films with much La or Zr, and only 0.4 to 0.6 of the four highest measured constants, those of Nb₂O₅, SrTa₂O₆, LaLuO₃ and a bismuth borate.", "electronic_dielectric_constant": 3.04, "static_dielectric_constant": 11.6, "mean_born_charges_e": {"Al": 2.78, "B": 2.32, "O": -1.92, "Si": 3.12, "Y": 3.66}}, "run_times": ["r²SCAN+rVV10 relaxation, perturbation theory with a field and Allen–Feldman sums in our DFT code (98 atoms): 398 s on 16 vCPUs (AMD EPYC)."]}